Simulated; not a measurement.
{"formula": "TmFe6Sn6", "space_group": "P6/mmm", "property": "plasma frequency and Fermi velocity", "method": {"name": "r²SCAN", "program": "Our DFT code and BoltzTraP2 26.3.1", "known_error": "In our tests on 28 metals, its plasma frequencies missed the measured ones by 13% in the median and were mostly too high, most of all in the magnets Fe and FeSn, at 1.7 and 2.6 times the measured."}, "notes": ["BoltzTraP2 interpolated the bands from 198 irreducible k-points. The sums over the Fermi surface are at 300 K, without spin–orbit coupling. The plasma frequency is Drude's, unscreened. All electrons are taken to have one mean free path λ, which isn't calculated. Correlations that make electrons heavier are left out.", "These are the figures of the magnetic order that is given, and can change much with that order.", "The remaining notes are on the crystal's structure and ground state.", "Tm is calculated as trivalent, with its 4f electrons held in the core, so their moment and levels are left out. Its PAW file is pslibrary's, regenerated with an added f projector that was set by agreement with VASP.", "r²SCAN puts the magnetic metals Cr, Fe and Co too low in energy beside many of their compounds, so one that has been made can seem unstable, most of all where that element is among its competing phases. r²SCAN puts grey tin, the reference for Sn, about 0.1 eV per atom too far below white tin, the metal (against the real difference in Mehl et al., arXiv:2010.07168). So a metal's formation energy can be about 0.1 eV too high for each Sn atom, as our fit to measured intermetallics also finds, with a wide scatter. That changes its energy above the hull only where elemental Sn is a competing phase.", "The ground state's values with spin–orbit coupling are our DFT code's without it, plus the changes that VASP finds in r²SCAN, since our DFT code can't add it with our PAW files that hold 4f electrons in the core.", "r²SCAN can give a metal moments that are too large, or that the real one lacks, and can choose the wrong order."], "values": {"plasma_frequency_eV": 2.41, "rms_fermi_velocity_1e5_m_per_s": 2.97, "resistivity_times_mean_free_path_1e-16_ohm_m2": 27.1, "lowest_plasma_frequency_eV": 2.23, "highest_plasma_frequency_eV": 2.74, "resistivity_times_mean_free_path_along_best_axis_1e-16_ohm_m2": 25.0, "resistivity_times_mean_free_path_along_worst_axis_1e-16_ohm_m2": 28.2}, "structure": {"cell": {"a": 5.402, "c": 8.936}, "sites": [["Tm", "1a", 0, 0, 0], ["Fe", "6i", 0.5, 0, 0.2469], ["Sn", "2c", "1/3", "2/3", 0], ["Sn", "2d", "1/3", "2/3", 0.5], ["Sn", "2e", 0, 0, 0.3354]], "relaxed_in": "r²SCAN", "starting_structure": "a calculated one from the Materials Project"}, "ground_state": {"method": "r²SCAN", "program": "our DFT code", "energy_above_hull_meV_per_atom": 61, "magnetic_order_without_4f_moments": "antiferromagnetic"}, "notes_on_the_results": {"notes": ["The plasma frequency is 2.23 eV in the ab plane and 2.74 along c, with a root mean square of 2.41. On their own k-mesh, these sums have 0.44 states per eV and atom at the Fermi level.", "The resistivity times λ is 28.2 × 10⁻¹⁶ Ω m² in the ab plane and 25.0 along c, with a harmonic mean of 27.1."]}, "run_times": {"this_property": ["Our DFT code, r²SCAN single point with band energies, 5 runs (13 atoms, 486 k-points, spin-polarised): from 30 s (bands at 48 k-points) to 78 s (bands at 320 k-points) on 16 vCPUs (AMD EPYC), summing to 4.7 min.", "BoltzTraP2, band interpolation and Boltzmann transport, 3 runs (13 atoms, 10 bands): from 3 s (48 irreducible k-points) to 4 s (198 irreducible k-points) on 4 vCPUs (Intel Xeon), summing to 10 s.", "Together these used 76 vCPU-minutes."]}}